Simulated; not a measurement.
{"material": "P6₃/mmc Dy(0001) on P-3m1 Ta₂C(0001)", "family": "joints between two conductors", "design": {"substrate": "Ta2C", "film": "Dy", "fit": 1}, "method": "One abrupt interface between two stoichiometric slabs in vacuum, at 0 K, with the film strained to the substrate. Indices are on the axes of each space group's standard setting. Each crystal was relaxed beforehand in r²SCAN+rVV10 in VASP. The learned potential PET-MAD ranked its faces and endings, and with D3 chose the arrangement, and but for magnetic metals and some other magnets set the film's thinning and inner displacements and each slab's far face, which DFT holds as they are. r²SCAN+rVV10 in our DFT code (PAW, 480 eV, dipole correction) relaxed up to 6 Å on each side of the interface, and the same atoms of each slab alone, for up to three pairs of endings. The values are those of the pair with the highest work of separation less the cost of its two cuts, which is the potential's less what the bare slabs gain in DFT.", "check_against_measurements": {"summary": "The works were compared with published values for 30 pairs. The 6 pairs of solid elements, whose values rest on estimated surface energies, were 0.27 J/m² off (root mean square), but the 24 of a metal on a carbide, nitride or boride, mostly measured as liquid drops and then raised by 28% (the median by which the solid metals' calculated surface energies exceed their liquids' measured surface tensions), were 1.3 J/m² too high on average, and their differences hardly beat predicting none (1.15 against 1.26 J/m²). The work functions of 41 faces, nearly all of elements, were 0.31 eV off, and 0.11 eV too low on average. Works between other compounds, and the distance, are unchecked. About a fifth of the library was added after this comparison: most of its magnets, ordered alloys and semimetals, every crystal of over 24 atoms, and those with Pr, Nd or a noble gas.", "properties": {"work of separation": {"bar": "missed, with an error in a change of 1.18 J/m², against a bar of 0.45 and 1.44 for predicting no change", "least_change_taken_as_resolved": "1.45 J/m²"}, "contact potential": {"bar": "missed, with an error in a change of 0.41 eV, against a bar of 0.30 and 0.82 for predicting no change", "least_change_taken_as_resolved": "0.45 eV"}}}, "known_limit": "Where our DFT code holds a lanthanide's 4f shell in the core, it uses pslibrary's PAW files with an added f projector. That projector was set by agreement with VASP, so a repeat in VASP isn't wholly independent.", "warnings": ["The 4f electrons of Dy are held in the core, as for a trivalent atom, by pslibrary's PAW files with an added f projector that was set by agreement with VASP.", "Nothing tests how far the two crystals would react in time, or whether this interface could be grown. Other faces, endings or oxygen contents can give very different values."], "substrate": {"formula": "Ta2C", "space_group": "P-3m1", "lattice_lengths_A": [3.103, 3.103, 4.935], "face": "(0001)", "cells_in_the_ending": 1, "outer_planes_before_relaxing": "Ta, C at 1.3 Å, Ta at 2.5 Å", "on_the_relaxed_bare_face": "each element's outermost atom lies at a depth of 0.0 Å for Ta and 1.2 Å for C", "bare_work_function_eV": 5.05}, "film": {"formula": "Dy", "space_group": "P6_3/mmc", "lattice_lengths_A": [3.62, 3.62, 5.563], "face": "(0001)", "cells_in_the_ending": 1, "outer_planes_before_relaxing": "Dy, Dy at 2.8 Å", "note": "The lattice lengths are the unstrained crystal's, and the bare levels the strained film's.", "bare_work_function_eV": 3.38}, "fit": "3 cells of Dy(0001) on 4 of Ta₂C(0001), with [01-10] along [11-20], in 33.3 Å² and 51 atoms; the film is strained by −1.0% and −1.0% in the plane and +0.9% along its normal", "values": {"work_of_separation_J_per_m2": 3.5, "shortest_distance_across_A": 2.99, "contact_potential_eV": -1.67}, "standard_errors": {}, "definitions": {"work_of_separation_J_per_m2": "The energy to part the interface into two relaxed slabs, with the film still strained.", "shortest_distance_across_A": "The shortest distance between an atom of the substrate and one of the film.", "contact_potential_eV": "The film's work function less the substrate's, on the bare faces that join."}, "search": ["the learned potential PET-MAD, with D3's dispersion, relaxed 32 placings, and has a work of separation of 3.58 J/m² for this one", "Ta₂C ends, before relaxing and in one cell of its face, in Ta, C at 1.3 Å, Ta at 2.5 Å", "Dy ends, before relaxing and in one cell of its face, in Dy, Dy at 2.8 Å", "the potential has no spin, and was given Y in place of Dy"], "other_endings": [], "bonding": "shortest distance across 2.99 Å (Dy–Ta, the film's atom first); contacts within 1.17 times their covalent radii and 0.7 Å of both atoms' shortest: Dy–Ta 18.0 per nm² at 2.99–3.37 Å", "structure": {"cell_A": [[6.205, 0.0, 0.0], [-3.103, 5.374, 0.0], [0.0, 0.0, 40.32]], "symbols": "Ta C Ta Ta C Ta Ta C Ta Ta C Ta Ta C Ta Ta C Ta Ta C Ta Ta C Ta Ta C Ta Ta C Ta Ta C Ta Ta C Ta Dy Dy Dy Dy Dy Dy Dy Dy Dy Dy Dy Dy Dy Dy Dy", "substrate_atoms": 36, "positions_from_the_learned_potential_A": [[1.55, 0.9, 6.9], [0.0, 0.0, 8.16], [0.01, 1.8, 9.41], [1.55, 0.9, 11.82], [0.0, 0.0, 13.08], [0.0, 1.79, 14.33], [1.56, 0.89, 16.75], [-3.1, 5.37, 18.02], [-0.05, 1.8, 19.23], [0.0, 3.59, 6.9], [-1.55, 2.69, 8.16], [-1.55, 4.48, 9.41], [0.0, 3.58, 11.82], [-1.55, 2.69, 13.08], [-1.55, 4.48, 14.33], [0.0, 3.58, 16.74], [4.65, 2.7, 17.99], [-1.52, 4.52, 19.24], [4.66, 0.9, 6.9], [3.11, 0.0, 8.16], [3.11, 1.8, 9.41], [4.65, 0.9, 11.82], [3.1, -0.0, 13.08], [3.1, 1.79, 14.33], [4.66, 0.9, 16.75], [0.02, 5.37, 18.0], [3.11, 1.78, 19.26], [3.1, 3.59, 6.9], [1.56, 2.69, 8.16], [1.56, 4.48, 9.41], [3.1, 3.58, 11.82], [1.55, 2.69, 13.08], [1.55, 4.48, 14.33], [3.1, 3.58, 16.75], [1.55, 2.66, 18.0], [1.58, 4.42, 19.22], [1.04, 1.69, 33.42], [-1.03, 5.28, 30.66], [1.04, 1.71, 27.77], [-1.04, 5.28, 24.89], [1.15, 1.68, 21.95], [4.14, 3.48, 33.42], [5.17, 1.7, 30.66], [4.14, 3.5, 27.77], [5.18, 1.7, 24.89], [4.07, 3.42, 21.95], [1.04, 5.28, 33.42], [2.07, 3.49, 30.66], [1.04, 5.29, 27.77], [2.06, 3.5, 24.89], [4.08, 0.02, 21.96]], "relaxed_positions_A": [[1.55, 0.9, 6.9], [0.0, 0.0, 8.16], [0.01, 1.8, 9.41], [1.55, 0.9, 11.82], [0.0, 0.0, 13.08], [0.0, 1.79, 14.33], [1.55, 0.89, 16.78], [-3.1, 5.37, 18.02], [-0.04, 1.8, 19.25], [0.0, 3.59, 6.9], [-1.55, 2.69, 8.16], [-1.55, 4.48, 9.41], [0.0, 3.58, 11.82], [-1.55, 2.69, 13.08], [-1.55, 4.48, 14.33], [-0.0, 3.58, 16.76], [4.64, 2.7, 18.01], [-1.54, 4.5, 19.25], [4.66, 0.9, 6.9], [3.11, 0.0, 8.16], [3.11, 1.8, 9.41], [4.65, 0.9, 11.82], [3.1, 0.0, 13.08], [3.1, 1.79, 14.33], [4.65, 0.9, 16.77], [0.01, 5.38, 18.01], [3.1, 1.79, 19.3], [3.1, 3.59, 6.9], [1.56, 2.69, 8.16], [1.56, 4.48, 9.41], [3.1, 3.58, 11.82], [1.55, 2.69, 13.08], [1.55, 4.48, 14.33], [3.1, 3.58, 16.77], [1.54, 2.67, 18.01], [1.56, 4.45, 19.24], [1.03, 1.71, 33.29], [-1.04, 5.29, 30.52], [1.03, 1.72, 27.64], [-1.04, 5.29, 24.85], [1.15, 1.71, 22.0], [4.13, 3.5, 33.29], [5.17, 1.71, 30.52], [4.13, 3.51, 27.64], [5.17, 1.72, 24.86], [4.08, 3.45, 22.01], [1.03, 5.29, 33.29], [2.06, 3.5, 30.52], [1.03, 5.3, 27.64], [2.06, 3.51, 24.86], [4.09, 0.05, 22.01]], "largest_force_eV_per_A": 0.023}, "run_times": ["structure search with the learned potential PET-MAD and D3 (51 atoms): 67 s on 16 vCPUs (AMD EPYC).", "r²SCAN+rVV10 relaxation of a slab in our DFT code, 3 runs (15 to 51 atoms): 42 to 144 s each on 16 vCPUs (AMD EPYC, Intel Xeon).", "r²SCAN+rVV10 single point of a slab in our DFT code, 3 runs (15 to 51 atoms): 20 to 81 s each on 16 vCPUs (AMD EPYC, Intel Xeon)."]}